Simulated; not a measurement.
{"formula": "Sb3O7F", "space_group": "Cmmm", "property": "effective masses", "method": {"name": "r²SCAN without spin–orbit coupling or phonons, as the bare bands' conductivity masses, averaged over each edge's carriers at 300 K", "program": "The DFT code and BoltzTraP2 26.3.1", "known_error": "Our tests don't cover masses that fail their checks, or that are from a gap under 0.1 eV."}, "notes": ["Carrier masses, by BoltzTraP2 on the DFT code's bands in r²SCAN without spin–orbit coupling, whose gap is 0.08 eV. They are averaged over the carriers in all of a band edge's valleys at 300 K, with one relaxation time. Below, k is in the reciprocal axes of the conventional cell. The figures in these notes are only a guide, and aren't given as values."], "caution": "Some of these results are doubtful; see the notes after them.", "values": {"electron_mass_mₑ": null, "hole_mass_mₑ": null}, "structure": {"cell": {"a": 6.398, "b": 10.831, "c": 3.777}, "sites": [["Sb", "2a", 0, 0, 0], ["Sb", "4i", 0, 0.3041, 0], ["O", "2d", 0, 0, 0.5], ["O", "4j", 0, 0.3184, 0.5], ["O", "8p", 0.1907, 0.1465, 0], ["F", "2b", 0.5, 0, 0]], "relaxed_in": "r²SCAN", "starting_structure": "a calculated one from the Materials Project"}, "ground_state": {"method": "r²SCAN", "program": "dft", "energy_above_hull_meV_per_atom": 39, "magnetic_order": "none"}, "notes_on_the_results": {"notes": ["Electrons, whose edge lies at Γ: 0.13 mₑ along a, 0.15 along b and 0.17 along c, with a harmonic mean of 0.15. Their density-of-states mass, with all bands and valleys, is 0.14 mₑ. At the edge's own wavevector, the next band lies 3.59 eV higher. Among the states within 0.1 eV of the edge, that vertical distance falls to about 3.48 eV.", "Holes, whose edge lies at a point near k = (0.35, 0, 0.5): 0.96 mₑ along c, 2.45 along a and 7.28 along b, with a harmonic mean of 1.89. Their density-of-states mass, with all bands and valleys, is 4.73 mₑ. At the edge's own wavevector, the next band lies 0.47 eV lower. Among the states within 0.1 eV of the edge, that vertical distance falls to about 0.12 eV.", "With a gap under 0.1 eV the masses are unsure, since a slight error in the levels could close it, or change a light mass greatly.", "The remaining notes are on the crystal's structure and ground state.", "In r²SCAN, a gap as narrow as this crystal's is often half the real one, or less."]}, "run_times": {"this_property": ["r²SCAN single point with band energies, 3 runs (11 atoms, 336 k-points): from 14 s (bands at 1 k-point) to 25 s (bands at 80 k-points) on 4 vCPUs (AMD EPYC), summing to 61 s.", "r²SCAN single point with band energies, 4 runs (11 atoms, 336 k-points): from 8 s (bands at 239 k-points) to 17 s (bands at 320 k-points) on 16 vCPUs, summing to 47 s.", "BoltzTraP2, band interpolation and Boltzmann transport (11 atoms, 4 bands, 616 irreducible k-points): 34 s on 4 vCPUs (AMD EPYC).", "Together these used 19 vCPU-minutes."]}}